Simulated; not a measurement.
{"formula": "BaCuS2", "space_group": "P4/nmm", "property": "Bader charges", "method": {"name": "r²SCAN, with Bader's analysis of the density", "program": "our DFT code", "known_error": "In our tests on over 100 crystals, our DFT code's and VASP's mean charges of an element differed by 0.01 e in the median, and by about 0.3 e at most, in perchlorates, where our DFT code's match a calculation with all the electrons."}, "notes": ["Sites are numbered by element in the order of the structure's list, and are given only where an element's atoms differ by 0.05 e or more.", "A Bader charge is not an oxidation state: in a salt it's usually smaller, and in an alloy it also counts how the atoms share the space.", "Our own script averages the atoms' charges, and gives any maximum of the density on a bond between two like atoms of a non-metal or metalloid to those atoms.", "Electrons between the atoms, as in an electride, count as an atom's unless the density has a maximum there."], "structure": {"origin_choice": 2, "cell": {"a": 4.474, "c": 9.063}, "sites": [["Ba", "2c", 0.25, 0.25, 0.3047], ["Cu", "2c", 0.25, 0.25, 0.9072], ["S", "2a", 0.75, 0.25, 0], ["S", "2c", 0.25, 0.25, 0.6511]], "relaxed_in": "r²SCAN", "starting_structure": "a calculated one from the Materials Project"}, "values": {"mean_charges_e": {"Ba": 1.49, "Cu": 0.59, "S": -1.04}, "charges_of_unlike_sites_e": {"S1": -0.79, "S2": -1.29}, "mean_basin_volumes_Å3": {"Ba": 25.7, "Cu": 11.8, "S": 26.6}}, "ground_state": {"method": "r²SCAN", "program": "our DFT code", "energy_above_hull_meV_per_atom": 0, "magnetic_order": "none"}, "run_times": {"this_property": ["Our DFT code, r²SCAN single point with Bader charges (8 atoms, 486 k-points): 23 s on 4 vCPUs (AMD EPYC)."]}}